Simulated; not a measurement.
{"formula": "Sr2CaGa", "space_group": "I-4", "property": "a calculation that gave no result", "of": {"calculation": "small strains"}, "method": {"name": "small strains, for the crystal as relaxed in r²SCAN", "program": "The DFT code for the ground state"}, "caution": "The crystal's structure or ground state is in some doubt; see the notes after the results.", "structure": {"cell": {"a": 13.366, "c": 6.86}, "sites": [["Sr", "8g", 0.0342, 0.1344, 0.2351], ["Sr", "8g", 0.0829, 0.6235, 0.9916], ["Ca", "8g", 0.1673, 0.7224, 0.5209], ["Ga", "8g", 0.0601, 0.2081, 0.7314]], "relaxed_in": "r²SCAN", "starting_structure": "a calculated one from the Alexandria database"}, "ground_state": {"method": "r²SCAN", "program": "dft", "energy_above_hull_meV_per_atom": 51, "magnetic_order": "ferromagnetic", "kind_of_order_is_decided_in_this_method": false}, "notes_on_the_results": {"notes": ["A strained cell's calculation didn't finish.", "The remaining notes are on the crystal's structure and ground state.", "The magnetic order is undecided, since the lowest states are too close to rank with confidence. DFT often gives a metal weak moments that the real one lacks, so this one's may not be real."]}, "run_times": {"this_calculation": ["r²SCAN relaxation in a fixed cell for the elastic constants, 2 runs (16 atoms, 8×8×8 k-mesh, spin-polarised, 4 steps): 4.0 to 4.2 min each on 16 vCPUs (AMD EPYC).", "r²SCAN relaxation in a fixed cell for the elastic constants (16 atoms, 8×8×8 k-mesh, spin-polarised, 5 steps): 11 min on 32 vCPUs (AMD EPYC).", "r²SCAN relaxation in a fixed cell for the elastic constants, with its SCF unconverged, 5 runs (16 atoms, 8×8×8 k-mesh, spin-polarised): 42 min to 1.8 h each on 16 vCPUs (AMD EPYC), summing to 6.8 h.", "r²SCAN relaxation in a fixed cell for the elastic constants (16 atoms, 8×8×8 k-mesh, spin-polarised, 6 steps): 4.0 h on 16 vCPUs (AMD EPYC).", "r²SCAN relaxation in a fixed cell for the elastic constants, unfinished (16 atoms, 8×8×8 k-mesh, spin-polarised): 9.4 h on 16 vCPUs (AMD EPYC).", "Together these used 332 vCPU-hours."]}}